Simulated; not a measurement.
{"formula": "MgInSn4", "space_group": "C2/m", "property": "electric field gradients and quadrupole couplings", "method": {"name": "r²SCAN", "program": "dft", "known_error": "In our tests on 74 crystals, 83 quadrupole couplings of various elements lay typically 10% from the measured ones, and within 25% four times in five, though small ones can be far off."}, "notes": ["The gradients are for atoms at rest. Vzz is the tensor's principal value of largest size. A coupling is the size of eQVzz/h, for the isotope's tabulated quadrupole moment Q (Stone, IAEA, INDC(NDS)-0833, 2021).", "Spin–orbit coupling is left out, which can move the gradients at and beside In and Sn. In our tests it moved some heavy elements' by next to nothing, and Bi's in Bi₂Se₃ by over half.", "The remaining notes are on the crystal's structure and ground state.", "r²SCAN puts grey tin, the reference for Sn, about 0.1 eV per atom too far below white tin, the metal (against the real difference in Mehl et al., arXiv:2010.07168). So a metal's formation energy can be about 0.1 eV too high for each Sn atom, as our fit to measured intermetallics also finds, with a wide scatter. That changes its energy above the hull only where elemental Sn is a competing phase."], "caution": "Some of these results are doubtful; see the notes after them.", "structure": {"cell": {"a": 6.917, "b": 12.065, "c": 4.262, "beta": 116.64}, "sites": [["Mg", "2a", 0, 0, 0], ["In", "2d", 0, 0.5, 0.5], ["Sn", "8j", 0.2483, 0.1603, 0.7466]], "relaxed_in": "r²SCAN", "starting_structure": "a calculated one from the Alexandria database"}, "values": {"sites": {"Mg": {"Vzz_1e21_V_per_m2": -1.12, "asymmetry": 0.51, "isotope": "25Mg", "quadrupole_coupling_size_MHz": 5.41, "highest_NQR_line_MHz": 1.55}, "In": {"Vzz_1e21_V_per_m2": -9.71, "asymmetry": 0.63, "Vzz_axis": "along a", "isotope": "115In", "quadrupole_coupling_size_MHz": 181, "highest_NQR_line_MHz": 29.2}, "Sn": {"Vzz_1e21_V_per_m2": -6.5, "asymmetry": 0.42}}}, "ground_state": {"method": "r²SCAN", "program": "dft", "energy_above_hull_meV_per_atom": 134, "magnetic_order": "none"}, "notes_on_the_results": {"notes": ["By Löwdin's projections, In's p orbital along the axis of Vzz holds 0.80 electrons, and the two across it 0.60 each on average. These counts move charge from anions to cations, so they compare only between sites with like neighbours, and to about 0.03 electron. In our tests an imbalance of under 0.2 electron followed the gradient poorly.", "At Mg and Sn, a coarser mesh of k-points may change the gradient by up to a quarter, or by 0.04 × 10²¹ V/m² where it is small."]}, "run_times": {"this_property": ["r²SCAN single point with electric field gradients, 2 runs (6 atoms): 10 s (1,215 k-points) and 17 s (2,565 k-points) on 16 vCPUs (AMD EPYC).", "r²SCAN single point (6 atoms, 528 k-points): 22 s on 4 vCPUs (AMD EPYC).", "Together these used 8.7 vCPU-minutes."]}}